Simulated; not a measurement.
{"formula": "YbCuSb", "space_group": "P6_3/mmc", "property": "band gap", "method": {"name": "HSE06, without phonons or spin–orbit coupling, but for the values that name the coupling", "program": "dft", "known_error": "In our tests HSE06 closed several narrow gaps, of up to 0.3 eV, and an optical one of 0.75 eV. A zero can also be false where the real crystal has a lower symmetry."}, "notes": ["The remaining notes are on the crystal's structure and ground state.", "r²SCAN binds trivalent Yb too weakly, by about 0.6 eV for each Yb atom beyond its usual error, and divalent YbCl₂ by 0.4, in our tests against measurement."], "caution": "The crystal's structure or ground state is in some doubt; see the notes after the results.", "structure": {"cell": {"a": 4.425, "c": 7.894}, "sites": [["Yb", "2a", 0, 0, 0], ["Cu", "2c", "1/3", "2/3", 0.25], ["Sb", "2d", "1/3", "2/3", 0.75]], "relaxed_in": "r²SCAN", "starting_structure": "a calculated one from the Materials Project"}, "values": {"band_gap_eV": 0.0, "band_gap_with_spin_orbit_eV": 0.0}, "ground_state": {"method": "r²SCAN", "program": "dft", "energy_above_hull_meV_per_atom": 0, "band_gap_eV": 0.0, "band_gap_with_spin_orbit_eV": 0.0, "magnetic_order": "none"}, "notes_on_the_results": {"notes": ["The valence and conduction bands overlap, by at least 0.27 eV.", "When HSE06 is made self-consistent with spin–orbit coupling, any gap is still under 0.05 eV.", "The remaining notes are on the crystal's structure and ground state.", "The crystal's relaxation began in space group P6_3mc with 6 atoms in the primitive cell, and ended within 0.03 Å of the higher symmetry of space group P6_3/mmc.", "r²SCAN puts ytterbium's filled 4f states too high, which often closes a gap. In that functional the crystal's electrons nearly fill whole bands, so the real one may well be a semiconductor.", "Spin–orbit coupling takes the ground state's density of states at the Fermi level from 0.25 to 1.56 per eV per atom. So large a change may come from a sharp peak, and is then unreliable."]}, "run_times": {"this_property": ["HSE06 single point with band energies (6 atoms, 144 k-points, bands at 1 k-point): 39 s on 16 vCPUs (AMD EPYC).", "HSE06+SOC single point with band energies (6 atoms, 144 k-points, bands at 1 k-point): 3.5 min on 32 vCPUs (AMD EPYC).", "Together these used 2.0 vCPU-hours."]}}